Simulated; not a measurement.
{"formula": "MgNiCoF6", "space_group": "P-31c", "property": "infrared spectrum", "method": {"name": "r²SCAN+U (U = 2.4 eV on Ni and 2.3 eV on Co), from the harmonic vibrations at Γ and the Born charges, with those charges from Berry phases, and with the electronic permittivity in HSE06", "program": "dft", "known_error": "In our tests of r²SCAN on 200 measured infrared and Raman lines of 41 crystals, half of the frequencies were within 1.6% and nine in ten within 7%, soft ones worst, but no intensity was compared with a measurement; none of those tests was on a magnet."}, "notes": ["In our tests HSE06's electronic permittivity was 5% below the measured one in MnO, and 7 to 25% below PBEsol+U's in four oxides.", "By symmetry, the optical modes are 3A1g + 8Eg, seen in Raman spectra alone; 5A2u + 9Eu, seen in infrared spectra alone; and 4A1u + 5A2g, seen in neither.", "Only a few kinds of bond are examined in naming a mode's motion, so it may also stretch others.", "The lines are at their harmonic, transverse frequencies. Stability away from Γ wasn't calculated. Intensities are areas, averaged over directions and for a mole of the formula as it's written. A relative one has the largest as 100, and is null where symmetry forbids the line. Brackets give the direction of the field that is absorbed. Only the main shares of the kinetic energy are given.", "The remaining notes are on the crystal's structure and ground state.", "In our tests on five chlorides and bromides, the gap in r²SCAN with a U was up to 1.5 eV too narrow. We have tested no fluoride, whose gap may be several eV too narrow.", "r²SCAN+U can choose the wrong magnetic order, or give one to a crystal that really has none."], "values": {"infrared_active_lines": 14, "strongest_line_cm-1": 409, "its_intensity_km_per_mol": 986, "total_intensity_km_per_mol": 2154, "highest_polar_longitudinal_frequency_cm-1": 574, "lines": [{"frequency_cm-1": 108, "symmetry": "A2g", "relative_intensity": null, "raman_active": false, "kinetic_energy": "Co 71%, F 21%"}, {"frequency_cm-1": 126, "symmetry": "Eg", "relative_intensity": null, "raman_active": true, "kinetic_energy": "F 50%, Co 39%"}, {"frequency_cm-1": 145, "symmetry": "Eu (⊥ c)", "relative_intensity": 0, "raman_active": false, "kinetic_energy": "F 71%, Ni 29%"}, {"frequency_cm-1": 151, "symmetry": "A2u (∥ c)", "relative_intensity": 2, "raman_active": false, "kinetic_energy": "Co 54%, F 28%, Mg 18%"}, {"frequency_cm-1": 174, "symmetry": "A2g", "relative_intensity": null, "raman_active": false, "kinetic_energy": "F 67%, Mg 29%"}, {"frequency_cm-1": 182, "symmetry": "A2u (∥ c)", "relative_intensity": 9, "raman_active": false, "kinetic_energy": "F 59%, Ni 34%"}, {"frequency_cm-1": 199, "symmetry": "Eg", "relative_intensity": null, "raman_active": true, "kinetic_energy": "F 95%"}, {"frequency_cm-1": 203, "symmetry": "Eu (⊥ c)", "relative_intensity": 0, "raman_active": false, "kinetic_energy": "Ni 47%, F 43%"}, {"frequency_cm-1": 207, "symmetry": "A1u", "relative_intensity": null, "raman_active": false, "kinetic_energy": "Ni 82%, F 18%"}, {"frequency_cm-1": 241, "symmetry": "Eu (⊥ c)", "relative_intensity": 6, "raman_active": false, "kinetic_energy": "F 60%, Co 27%"}, {"frequency_cm-1": 250, "symmetry": "Eu (⊥ c)", "relative_intensity": 16, "raman_active": false, "kinetic_energy": "Ni 54%, F 40%"}, {"frequency_cm-1": 259, "symmetry": "Eg", "relative_intensity": null, "raman_active": true, "kinetic_energy": "F 79%, Co 19%"}, {"frequency_cm-1": 278, "symmetry": "A1u", "relative_intensity": null, "raman_active": false, "kinetic_energy": "F 95%"}, {"frequency_cm-1": 298, "symmetry": "A2u (∥ c)", "relative_intensity": 0, "raman_active": false, "kinetic_energy": "Ni 40%, Mg 28%, F 24%", "motion": "stretches Ni–F"}, {"frequency_cm-1": 301, "symmetry": "A2g", "relative_intensity": null, "raman_active": false, "kinetic_energy": "F 74%, Mg 19%"}, {"frequency_cm-1": 303, "symmetry": "Eu (⊥ c)", "relative_intensity": 0, "raman_active": false, "kinetic_energy": "F 75%, Mg 15%"}, {"frequency_cm-1": 307, "symmetry": "A1g", "relative_intensity": null, "raman_active": true, "kinetic_energy": "F 100%"}, {"frequency_cm-1": 311, "symmetry": "Eg", "relative_intensity": null, "raman_active": true, "kinetic_energy": "F 76%"}, {"frequency_cm-1": 316, "symmetry": "Eg", "relative_intensity": null, "raman_active": true, "kinetic_energy": "F 75%, Mg 18%"}, {"frequency_cm-1": 331, "symmetry": "Eg", "relative_intensity": null, "raman_active": true, "kinetic_energy": "F 95%"}, {"frequency_cm-1": 337, "symmetry": "Eu (⊥ c)", "relative_intensity": 9, "raman_active": false, "kinetic_energy": "F 45%, Co 22%, Ni 21%"}, {"frequency_cm-1": 359, "symmetry": "A2g", "relative_intensity": null, "raman_active": false, "kinetic_energy": "F 75%, Mg 15%"}, {"frequency_cm-1": 364, "symmetry": "A2u (∥ c)", "relative_intensity": 17, "raman_active": false, "kinetic_energy": "F 86%"}, {"frequency_cm-1": 366, "symmetry": "Eu (⊥ c)", "relative_intensity": 2, "raman_active": false, "kinetic_energy": "F 87%"}, {"frequency_cm-1": 385, "symmetry": "A1g", "relative_intensity": null, "raman_active": true, "kinetic_energy": "F 100%"}, {"frequency_cm-1": 397, "symmetry": "Eg", "relative_intensity": null, "raman_active": true, "kinetic_energy": "F 79%, Co 16%"}, {"frequency_cm-1": 409, "symmetry": "Eu (⊥ c)", "relative_intensity": 100, "raman_active": false, "kinetic_energy": "F 70%, Mg 18%", "motion": "stretches Ni–F"}, {"frequency_cm-1": 410, "symmetry": "A1u", "relative_intensity": null, "raman_active": false, "kinetic_energy": "F 100%"}, {"frequency_cm-1": 418, "symmetry": "A2u (∥ c)", "relative_intensity": 40, "raman_active": false, "kinetic_energy": "F 58%, Mg 40%", "motion": "stretches Mg–F"}, {"frequency_cm-1": 457, "symmetry": "Eg", "relative_intensity": null, "raman_active": true, "kinetic_energy": "F 50%, Mg 49%", "motion": "stretches Mg–F"}, {"frequency_cm-1": 473, "symmetry": "Eu (⊥ c)", "relative_intensity": 18, "raman_active": false, "kinetic_energy": "F 65%, Mg 32%", "motion": "stretches Mg–F"}, {"frequency_cm-1": 492, "symmetry": "A1u", "relative_intensity": null, "raman_active": false, "kinetic_energy": "F 87%", "motion": "stretches Ni–F"}, {"frequency_cm-1": 497, "symmetry": "A1g", "relative_intensity": null, "raman_active": true, "kinetic_energy": "F 100%", "motion": "stretches Ni–F"}, {"frequency_cm-1": 545, "symmetry": "A2g", "relative_intensity": null, "raman_active": false, "kinetic_energy": "F 64%, Mg 28%", "motion": "stretches Mg–F"}]}, "structure": {"cell": {"a": 5.116, "c": 8.71}, "sites": [["Mg", "2c", "1/3", "2/3", 0.25], ["Ni", "2b", 0, 0, 0], ["Co", "2d", "2/3", "1/3", 0.25], ["F", "12i", 0.0091, 0.3363, 0.1285]], "relaxed_in": "r²SCAN+U (U = 2.4 eV on Ni and 2.3 eV on Co)", "starting_structure": "a calculated one from the Alexandria database"}, "ground_state": {"method": "r²SCAN+U", "program": "dft", "energy_above_hull_meV_per_atom": 40, "magnetic_order": "ferrimagnetic"}, "notes_on_the_results": {"notes": ["The Born charges, as means over directions and each element's atoms, are 2.06 for Mg, 2.19 for Ni, 2.17 for Co and −1.07 for F. A line's dipole needn't follow from the mean Born charges, since their principal values run from −1.52 to −0.69 for F."]}, "run_times": {"this_property": ["r²SCAN+U finite-difference Γ-point phonons with their ground state (18 atoms, 48 k-points, spin-polarised): 81 s on 16 vCPUs (AMD EPYC).", "r²SCAN+U single point with Berry-phase polarisation (18 atoms, 75 k-points, spin-polarised): 15 s on 4 vCPUs (Intel Xeon).", "r²SCAN+U single point with Berry-phase polarisation, 9 runs (18 atoms, 75 k-points, spin-polarised): 15 to 36 s each on 16 vCPUs, summing to 3.3 min.", "HSE06 single point (18 atoms, 18 k-points, spin-polarised): 46 s on 16 vCPUs (AMD EPYC).", "HSE06 DFPT permittivity and Born charges with their ground state (18 atoms, 18 k-points, further k-points of its own for the field's response, spin-polarised): 2.8 min on 16 vCPUs (AMD EPYC).", "Together these used 2.2 vCPU-hours."]}}